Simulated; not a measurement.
{"series": "Loss of an alkene from NEtMe in M(NEtMe)2, in the gas", "what_changes": "the central atom, M", "about": "These values are gathered from the members' own records, and the series may have further members that aren't given here. A pair of members is compared in the methods that have both. The methods disagree on it if two put it in opposite orders, each by more than any stated margin, and it's otherwise too close to tell if one is within that margin. Signs are counted likewise. A percentage is null where the mean size is within the margin. Agreement between methods doesn't show that they're right.", "quantities": [{"quantity": "the reaction's enthalpy at 298 K, in kJ/mol", "methods_and_checks": ["Single points, in Gaussian bases, on PBE0-D3(BJ) structures, with shared vibrational and spin–orbit terms. CCSD(T) is in a triple-zeta basis, with MP2's correction to quadruple zeta. A member may never have been made. The check that follows covers only the members that are marked as within it. On 16 measured enthalpies of reductive elimination (of H2, CH4, SiH4 or a halogen, mostly from groups 13 and 14), ωB97M-V is off by a mean of 11 kJ/mol (3.7%), and passes the marks that were set beforehand."], "members": [{"member": "Be(NEtMe)2", "ωB97M-V": 81.9, "PBE0-D3(BJ)": 96.8, "r²SCAN-D4": 88.3, "ωB97M(2)": 84.1, "CCSD(T)": 78.4}, {"member": "Mg(NEtMe)2", "ωB97M-V": 85.2, "PBE0-D3(BJ)": 101.9, "r²SCAN-D4": 94.3, "ωB97M(2)": 87.3, "CCSD(T)": 82.5}, {"member": "Sr(NEtMe)2", "ωB97M-V": 87.5, "PBE0-D3(BJ)": 103.1, "r²SCAN-D4": 94.0, "ωB97M(2)": 91.1, "CCSD(T)": 87.4}, {"member": "Ba(NEtMe)2", "ωB97M-V": 83.5, "PBE0-D3(BJ)": 97.7, "r²SCAN-D4": 88.6, "ωB97M(2)": 86.8, "CCSD(T)": 81.7}, {"member": "Zn(NEtMe)2", "ωB97M-V": 82.6, "PBE0-D3(BJ)": 96.9, "r²SCAN-D4": 90.2, "ωB97M(2)": 86.0, "CCSD(T)": 83.0}, {"member": "Cd(NEtMe)2", "ωB97M-V": 82.7, "PBE0-D3(BJ)": 96.4, "r²SCAN-D4": 89.6, "ωB97M(2)": 85.7, "CCSD(T)": 80.5}, {"member": "Ge(NEtMe)2", "ωB97M-V": 67.9, "PBE0-D3(BJ)": 81.6, "r²SCAN-D4": 73.8, "ωB97M(2)": 71.6, "CCSD(T)": 67.1}, {"member": "Sn(NEtMe)2", "ωB97M-V": 70.2, "PBE0-D3(BJ)": 84.1, "r²SCAN-D4": 76.8, "ωB97M(2)": 74.2, "CCSD(T)": 69.8}, {"member": "Pb(NEtMe)2", "ωB97M-V": 72.1, "PBE0-D3(BJ)": 86.6, "r²SCAN-D4": 79.1, "ωB97M(2)": 76.5, "CCSD(T)": 72.0}, {"member": "S(NEtMe)2", "ωB97M-V": 82.2, "PBE0-D3(BJ)": 95.1, "r²SCAN-D4": 87.2, "ωB97M(2)": 85.5, "CCSD(T)": 80.6}, {"member": "Se(NEtMe)2", "ωB97M-V": 80.7, "PBE0-D3(BJ)": 93.8, "r²SCAN-D4": 85.6, "ωB97M(2)": 84.4, "CCSD(T)": 79.6}, {"member": "Te(NEtMe)2", "ωB97M-V": 78.6, "PBE0-D3(BJ)": 93.5, "r²SCAN-D4": 84.2, "ωB97M(2)": 82.5, "CCSD(T)": 77.7}], "agreement": {"margin": 4.0, "all methods": {"on_each_member's_sign": {"agree": 12, "disagree": 0}, "on_each_pair's_order": {"agree": 34, "disagree": 0, "too_close_to_tell": 32}}, "PBE0-D3(BJ) against ωB97M-V": {"on_each_member's_sign": {"agree": 12, "disagree": 0}, "on_each_pair's_order": {"agree": 37, "disagree": 0, "too_close_to_tell": 29}, "mean_difference": 14.4, "mean_absolute_difference_as_percent_of_the_mean_size": 18.1, "mean_absolute_difference_in_changes_between_members_as_percent_of_their_mean_size": 17.6}, "r²SCAN-D4 against ωB97M-V": {"on_each_member's_sign": {"agree": 12, "disagree": 0}, "on_each_pair's_order": {"agree": 37, "disagree": 0, "too_close_to_tell": 29}, "mean_difference": 6.38, "mean_absolute_difference_as_percent_of_the_mean_size": 8.0, "mean_absolute_difference_in_changes_between_members_as_percent_of_their_mean_size": 20.0}, "ωB97M(2) against ωB97M-V": {"on_each_member's_sign": {"agree": 12, "disagree": 0}, "on_each_pair's_order": {"agree": 36, "disagree": 0, "too_close_to_tell": 30}, "mean_difference": 3.38, "mean_absolute_difference_as_percent_of_the_mean_size": 4.3, "mean_absolute_difference_in_changes_between_members_as_percent_of_their_mean_size": 11.2}, "CCSD(T) against ωB97M-V": {"on_each_member's_sign": {"agree": 12, "disagree": 0}, "on_each_pair's_order": {"agree": 35, "disagree": 0, "too_close_to_tell": 31}, "mean_difference": -1.23, "mean_absolute_difference_as_percent_of_the_mean_size": 1.6, "mean_absolute_difference_in_changes_between_members_as_percent_of_their_mean_size": 19.8}}}, {"quantity": "the saddle point's enthalpy over the separate reactants at 298 K, in kJ/mol", "methods_and_checks": ["Single points, in Gaussian bases, on PBE0-D3(BJ) structures, with shared vibrational and spin–orbit terms. CCSD(T) is in a triple-zeta basis, with MP2's correction to quadruple zeta. A member may never have been made. The check that follows covers only the members that are marked as within it. A check on 9 measured activation energies (of β-hydride elimination from alkyls of B, Al and Ga, and of the decay of SiH4, Si2H6 and GeH4) missed its marks, as only 5 gave a saddle in PBE0. With ωB97M-V added for such saddles, 9 of the same cases give one, and ωB97M-V is off by a mean of 10 kJ/mol (6.3%), and most on Si2H6, whose saddle lies under its products. Its changes between like molecules are 83% off, and too few are clear for a verdict."], "members": [{"member": "Be(NEtMe)2", "ωB97M-V": 294.2, "PBE0-D3(BJ)": 288.9, "r²SCAN-D4": 284.8, "ωB97M(2)": 295.9, "CCSD(T)": 294.0}, {"member": "Zn(NEtMe)2", "ωB97M-V": 267.6, "PBE0-D3(BJ)": 257.0, "r²SCAN-D4": 251.8, "ωB97M(2)": 267.9, "CCSD(T)": 264.2}, {"member": "Cd(NEtMe)2", "ωB97M-V": 253.1, "PBE0-D3(BJ)": 239.4, "r²SCAN-D4": 231.1, "ωB97M(2)": 252.5, "CCSD(T)": 247.7}, {"member": "Ge(NEtMe)2", "ωB97M-V": 283.5, "PBE0-D3(BJ)": 274.4, "r²SCAN-D4": 267.0, "ωB97M(2)": 284.7, "CCSD(T)": 280.7}, {"member": "Sn(NEtMe)2", "ωB97M-V": 266.6, "PBE0-D3(BJ)": 256.8, "r²SCAN-D4": 251.7, "ωB97M(2)": 267.3, "CCSD(T)": 261.5}, {"member": "Pb(NEtMe)2", "ωB97M-V": 249.5, "PBE0-D3(BJ)": 238.5, "r²SCAN-D4": 232.7, "ωB97M(2)": 250.0, "CCSD(T)": 243.3}, {"member": "S(NEtMe)2", "ωB97M-V": 284.5, "PBE0-D3(BJ)": 276.0, "r²SCAN-D4": 262.4, "ωB97M(2)": 283.2, "CCSD(T)": 279.1}, {"member": "Se(NEtMe)2", "ωB97M-V": 273.2, "PBE0-D3(BJ)": 258.5, "r²SCAN-D4": 241.9, "ωB97M(2)": 271.2, "CCSD(T)": 264.1}, {"member": "Te(NEtMe)2", "ωB97M-V": 270.2, "PBE0-D3(BJ)": 252.6, "r²SCAN-D4": 234.9, "ωB97M(2)": 267.1, "CCSD(T)": 258.0}], "agreement": {"margin": 4.0, "all methods": {"on_each_member's_sign": {"agree": 9, "disagree": 0}, "on_each_pair's_order": {"agree": 26, "disagree": 2, "too_close_to_tell": 8}}, "PBE0-D3(BJ) against ωB97M-V": {"on_each_member's_sign": {"agree": 9, "disagree": 0}, "on_each_pair's_order": {"agree": 28, "disagree": 0, "too_close_to_tell": 8}, "mean_difference": -11.1, "mean_absolute_difference_as_percent_of_the_mean_size": 4.1, "mean_absolute_difference_in_changes_between_members_as_percent_of_their_mean_size": 25.0}, "r²SCAN-D4 against ωB97M-V": {"on_each_member's_sign": {"agree": 9, "disagree": 0}, "on_each_pair's_order": {"agree": 26, "disagree": 2, "too_close_to_tell": 8}, "mean_difference": -20.5, "mean_absolute_difference_as_percent_of_the_mean_size": 7.5, "mean_absolute_difference_in_changes_between_members_as_percent_of_their_mean_size": 54.7}, "ωB97M(2) against ωB97M-V": {"on_each_member's_sign": {"agree": 9, "disagree": 0}, "on_each_pair's_order": {"agree": 28, "disagree": 0, "too_close_to_tell": 8}, "mean_difference": -0.289, "mean_absolute_difference_as_percent_of_the_mean_size": 0.5, "mean_absolute_difference_in_changes_between_members_as_percent_of_their_mean_size": 10.9}, "CCSD(T) against ωB97M-V": {"on_each_member's_sign": {"agree": 9, "disagree": 0}, "on_each_pair's_order": {"agree": 28, "disagree": 0, "too_close_to_tell": 8}, "mean_difference": -5.53, "mean_absolute_difference_as_percent_of_the_mean_size": 2.0, "mean_absolute_difference_in_changes_between_members_as_percent_of_their_mean_size": 23.3}}}]}